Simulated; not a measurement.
{"formula": "Sr2NpO5", "space_group": "C2/c", "property": "magnetic ordering temperature, exchange couplings and magnons", "method": {"name": "r²SCAN+U (U = 1 eV on Np) fit to collinear orders' energies, with a classical Monte Carlo", "program": "The DFT code and UppASD 6.0.2", "known_error": "Our tests had too few crystals with such spins to give its error."}, "notes": ["These values belong to the calculated collinear order, which may well not be the real one, and another order would have others.", "The couplings are from the energies of collinear orders, with the relaxed crystal held. 16 runs were made, in cells of up to 32 atoms. The k-meshes have 18 to 36 points.", "The Curie–Weiss temperature is much rougher than an ordering temperature, and can have the wrong sign where couplings compete.", "With the same couplings, quantum spins S would have mean-field and Curie–Weiss temperatures (S + 1)/S times as large as these classical ones.", "With a U the couplings and magnons may still be too strong. Classical spins order too low, which can hide that in the temperature.", "The remaining notes are on the crystal's structure and ground state.", "The ground state's moments on neptunium are the spins alone, without the orbital moments that spin–orbit coupling brings. The real moments on neptunium, and their order, may be quite different, or they may vanish.", "With spin–orbit coupling a gap in r²SCAN+U is usually too narrow, so it needn't be nearer the real one than the gap without.", "r²SCAN+U can choose the wrong magnetic order, or give one to a crystal that really has none."], "caution": "Some of these results are doubtful; see the notes after them.", "values": {"neel_temperature_K": null}, "structure": {"cell": {"a": 11.763, "b": 5.688, "c": 8.163, "beta": 109.78}, "sites": [["Sr", "8f", 0.1695, 0.4634, 0.3335], ["Np", "4a", 0, 0, 0], ["O", "4e", 0, 0.1439, 0.25], ["O", "8f", 0.1311, 0.2259, 0.0268], ["O", "8f", 0.136, 0.2437, 0.6012]], "relaxed_in": "r²SCAN+U (U = 1 eV on Np)", "starting_structure": "a calculated one from the Alexandria database"}, "ground_state": {"method": "r²SCAN+U", "program": "dft", "energy_above_hull_meV_per_atom": 0, "magnetic_order": "antiferromagnetic"}, "notes_on_the_results": {"notes": ["Because of the f moments of Np, none of the figures below is given as a value.", "They are fitted to E = −Σ J e·e over pairs of unit vectors, so a positive J favours parallel spins. There are 7 couplings, out to 8.2 Å, which take in those of longer bonds. The fit misses the energies by 0.00 meV per spin, where those energies span 0.76 meV per spin. The spins are Np 1.0 μB, by the orders' net moments. Spin–orbit coupling is left out, and the functional describes the f moments of Np badly, so what follows may be far from the truth.", "The chief couplings in meV, each with the first atom's number of such neighbours and how their spins lie: Np–Np −0.25 (2 at 4.08 Å, opposed), −0.10 (2 at 5.69 Å, opposed), −0.07 (2 at 6.53 Å, half opposed), +0.01 (2 at 6.53 Å, half opposed), 0.00 (4 at 6.56 Å, half opposed), 0.00 (4 at 7.00 Å, parallel), +0.02 (2 at 8.16 Å, parallel).", "All of one atom's couplings add up to: Np +0.76 meV. In such a sum each counts as positive where it favours this order. In the model, parallel spins lie 0.76 meV per spin above this order, with the structure held.", "Cooled in UppASD, the model ends in a spiral or canted state, 0.01 meV per spin below this order. That gain is 3.1% of the cooled state's energy. In that state the Np–Np pairs at 6.53 Å that are opposed in this order have a mean cosine of 0.00, and the Np–Np pairs at 6.53 Å that are parallel in this order have a mean cosine of 0.00.", "In a classical Monte Carlo (UppASD) the cooled state orders at 1.5 K, against 3.1 K in mean field. That state isn't the collinear order that was calculated. The Curie–Weiss temperature is −2.9 K for these classical spins."]}, "run_times": {"this_property": ["r²SCAN+U single point, 14 runs (32 atoms, spin-polarised): from 25 s (18 k-points) to 2.1 min (24 k-points) on 16 vCPUs, summing to 13 min.", "r²SCAN+U single point, 2 runs (16 atoms, 36 k-points, spin-polarised): 49 to 50 s each on 4 vCPUs (Intel Xeon).", "UppASD, classical Heisenberg Monte Carlo temperature scan with the model's ground state (4 spins and 36 couplings per cell, supercells of some thousands of spins): 32 s on 16 vCPUs (AMD EPYC).", "Together these used 3.8 vCPU-hours."]}}